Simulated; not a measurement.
{"title": "SnH₄(g) → SnH₃* + H*, at the two atoms of the upper terrace's last dimer (bare Si and bare Si) on Si(001)-2×1 with rebonded SB steps", "sort": "dissociative adsorption", "process": "epitaxy on Si from the vapour, or its doping, pretreatment or contamination", "equation": "SnH₄(g) → SnH₃* + H*", "surface": "Si(001)-2×1 with rebonded SB steps: a strip of the top layer, three dimers long, that repeats every eight surface spacings. The steps cross its dimer rows, and the lower terrace's first atoms are bonded to their edges. It is clean. The site is the two atoms of the upper terrace's last dimer (Si and Si), which are bare. In the equation, * marks a group on the surface.", "molecules": ["stannane"], "series": [{"series": "dissociative adsorption, as the reaction changes (crystal: Si; face: (001)-2×1 with rebonded SB steps; cover of the other sites: none; at the two atoms of the upper terrace's last dimer (bare Si and bare Si))", "what_changes": "the reaction", "here": "SnH₄(g) → SnH₃* + H*"}, {"series": "dissociative adsorption, as the site changes (reaction: SnH₄(g) → SnH₃* + H*; crystal: Si; face: (001)-2×1 with rebonded SB steps; cover of the other sites: none)", "what_changes": "the site", "here": "at the two atoms of the upper terrace's last dimer (bare Si and bare Si)"}, {"series": "dissociative adsorption, as the cover of the other sites changes (reaction: SnH₄(g) → SnH₃* + H*; crystal: Si; face: (001)-2×1 with rebonded SB steps; at the two atoms of the upper terrace's last dimer (bare Si and bare Si))", "what_changes": "the cover of the other sites", "here": "none"}], "method": {"slab": "The slab has 7 atomic layers, and was built at the bulk's r²SCAN+rVV10 lattice constants. Its lowest two layers are held, as is the underside's ending of H. The top's reconstruction and cover were chosen, and weren't tested against others. For this record DFT relaxed all but the 128 held atoms of the slab's 268 (Si₂₀₄H₆₄), in a periodic cell of 15.37 by 30.75 Å at 90° (4.73 nm²) that is 25 Å high.", "dft": "Plane-wave PAW DFT in our DFT code, with a cutoff of 510 eV (around which the plane waves fade out), the single k-point (0.25, 0.25), Gaussian smearing of 0.02 eV and a dipole correction. Each gas is one molecule in a box, at the same cutoff. Structures were converged on r²SCAN+rVV10's own forces, to 0.03 eV/Å unless a doubt says otherwise, by our optimiser, in which a learned potential only chooses the next point. Each energy is then a single point with a search for lower electronic states, magnetic ones included. The values in HSE06-D3(BJ), rev-vdW-DF2 and RPBE are such single points on r²SCAN+rVV10's structures, and not those methods' own minima or saddles. RPBE has no dispersion term, so can put a state that dispersion binds, as it does a large adsorbed molecule, far too high.", "search": "Paths were searched with the potential PET-MAD (PET-MAD-S 1.6, learned from r²SCAN without spin), with D3(BJ) added. From 2 choices of reacting atoms it relaxed 581 poses with the bonds half made, tried to climb from 17 of them to saddles, and drove the bonds from 60 other starts, and found 32 paths, repeats included. Some of those tries were on this slab with its other bare atoms of group IV capped by H, since the potential can let them catch the fragments. A saddle from there was only a first guess on the bare slab. 3 of the lowest paths were then tried in DFT. The record gives one that runs downhill from the gas if there is one, and otherwise the lowest, preferring those without side reactions. A lower path, or another reaction altogether, may exist. Any barrier between the gas and the path's start wasn't searched for in DFT.", "zero_point_terms": "They are harmonic, from the vibrations of 12 atoms at and around the reacting bonds, with all the others held. Each is for r²SCAN+rVV10's own states, and needn't suit a method whose value is between others. ", "warnings": "The optimiser's points go through the program's interface for dynamics, which can warn of a trajectory's energy whenever the search jumps to an unrelated structure. A real change of electronic state at a given structure shows against its single point, and is then listed as a doubt."}, "known_errors": ["This sort of step missed our check against measurements. Against 3 measured activation energies of hydrides' and HCl's sticking on Si(001) and Ge(001), with zero-point terms added and the lowest of our mechanisms for each, r²SCAN+rVV10 was off by 0.33 eV on average (98% of their mean size), and too low in each. On the same structures the error was 0.26 eV (77%) in HSE06-D3(BJ), 0.21 eV (62%) in rev-vdW-DF2, 0.19 eV (57%) in RPBE. An apparent activation energy of sticking is only a rough measure of the saddle's energy from the gas.", "In 94 random steps of this kind, a second search with two to four times the tries found a path more than 0.1 eV lower, or one with no barrier, in 6, where barriers averaged 1.0 eV. Six slower ones hadn't ended, and neither search can find a mechanism that wasn't among its routes.", "On our structures, mostly of non-metals, VASP's single points repeated 133 of r²SCAN+rVV10's barriers to 0.008 eV on average (1% of their mean size), and 159 reaction energies to 0.012 eV (1%). A finer k-mesh moved such values by under 0.01 eV on average (under 1%), and by 0.17 eV at most.", "Energies are electronic ones, extrapolated to no smearing, with no zero-point, thermal or entropy terms and no spin–orbit coupling. They hold for this slab and coverage, and the slab's size wasn't varied for this case."], "doubts": ["Some of these results are doubtful; see the notes after them."], "reacting_bonds": {"site_and_mechanism": "SnH₃ goes to a surface Si atom and H to the other", "bonds_to_form": ["Sn269–Si3", "H270–Si4"], "bonds_to_break": ["Sn269–H270"]}, "outcome": "No saddle was found, and the barrier is unknown. The path ran downhill, but from a shallow minimum 0.26 eV above the adsorbed complex, and the way there wasn't calculated. So from that complex this path needs at least that much.", "values": [{"quantity": "barrier", "definition": "No saddle was found, in r²SCAN+rVV10. The other methods didn't test that.", "eV": null}, {"quantity": "adsorption energy", "definition": "The energy of the adsorbed complex less that of the reactants apart. It's negative where the gas binds, before it reacts. Only places near the reacting sites were searched.", "eV": {"r²SCAN+rVV10": -0.75, "HSE06-D3(BJ)": -0.89, "rev-vdW-DF2": -0.66, "RPBE": -0.22}, "agreement": "The slab's 3 methods with dispersion agree on the sign, and span 0.23 eV, or 31% of r²SCAN+rVV10's value. RPBE, without dispersion, has the same sign as r²SCAN+rVV10.", "zero_point_term_to_add_eV": {"r²SCAN+rVV10": 0.04}}, {"quantity": "reaction energy", "definition": "The energy of the path's end less that of the reactants apart. It's negative where the step releases energy. The product is the minimum in which this path ends, and may not be the lowest.", "eV": {"r²SCAN+rVV10": -2.46, "HSE06-D3(BJ)": -2.58, "rev-vdW-DF2": -2.24, "RPBE": -1.91}, "agreement": "The slab's 3 methods with dispersion agree on the sign, and span 0.34 eV, or 14% of r²SCAN+rVV10's value. RPBE, without dispersion, has the same sign as r²SCAN+rVV10.", "zero_point_term_to_add_eV": {"r²SCAN+rVV10": 0.08}}], "notes": ["DFT's first path began at -0.49 eV from the reactants apart in r²SCAN+rVV10, had no saddle, and left the barrier unknown. It then tried the proposed paths that have saddles. That gave a path whose saddles and end reach -0.14 eV, and whose last energy, with any further reactions, is -2.46 eV. It was less sound or not clearly better, so this record gives the first. The first's last energy is -2.46 eV.", "HSE06-D3(BJ)'s values are less sure, since the program warned of the surface before the step, the path's end and the adsorbed complex (dispersion reference change)."], "states": {"about": "All of these are r²SCAN+rVV10's, unless a key names another method. An atom's number is its place in the cell, and a bonded neighbour is any atom within about 1.3 times the sum of the covalent radii, which at a saddle can be a mere contact. Energies count from the surface before the step, with any arriving gas far away. Stiff vibrations are the harmonic ones above 1300 cm⁻¹, of the atoms around the reacting bonds alone. Bader's charges are left out where their basins were doubtful, and on a slab with covalent bonds between like atoms, where their signs can mislead. Löwdin's are on another scale, and are too positive by the electrons that their orbitals miss, as their mean shows. A slab's gap and edges are those of the whole thin slab at its k-points, surface states and underside included, so they aren't the material's own. Those points omit Γ, so they can overstate even the slab's gap, and serve only to compare states. Where a molecule has no bound empty level, its LUMO is a state of its box. The dipole is the whole cell's, and is positive where its positive end is on top.", "in_order": [{"state": "the surface before the step", "is": "a minimum", "bonded_neighbours_Å": {"Si3": "Si4 2.31, Si27 2.44, Si31 2.46", "Si4": "Si3 2.31, Si28 2.35, Si32 2.43, Si59 2.86"}, "loewdin_charges_e": {"Si3": -0.09, "Si4": 0.18, "mean of all atoms": 0.04}, "gap_eV": {"r²SCAN+rVV10": 0.39, "HSE06-D3(BJ)": 0.65}, "band_edges_from_the_vacuum_eV": {"r²SCAN+rVV10": {"highest_filled": -5.05, "lowest_empty": -4.66}, "HSE06-D3(BJ)": {"highest_filled": -5.15, "lowest_empty": -4.49}}, "dipole_e_Å": -0.39}, {"state": "the arriving gas", "is": "a molecule of SnH₄", "lengths_Å": {"Sn269–H270": 1.7}, "stiff_vibrations_per_cm": [1944, 1950, 1950, 1950], "bonded_neighbours_Å": {"Sn269": "H270 1.70, H272 1.70, H273 1.71, H271 1.71", "H270": "Sn269 1.70"}, "loewdin_charges_e": {"Sn269": 0.6, "H270": -0.1, "mean of all atoms": 0.04}, "homo_lumo_gap_eV": {"r²SCAN+rVV10": 7.91, "HSE06-D3(BJ)": 8.1}}, {"state": "the adsorbed complex", "is": "a minimum off the path, the lowest that was found with the gas whole, which may lie at another site", "energy_eV": -0.75, "lengths_Å": {"Sn269–H270": 1.69, "H273–Si23": 1.67, "Sn269–Si23": 3.14}, "stiff_vibrations_per_cm": [1494, 1942, 1978, 1996], "bonded_neighbours_Å": {"Si23": "H273 1.67, Si55 2.38, Si54 2.39, Si27 2.51, Sn269 3.14", "Sn269": "H270 1.69, H272 1.70, H271 1.70, H273 1.87, Si23 3.14", "H270": "Sn269 1.69", "H273": "Si23 1.67, Sn269 1.87"}, "loewdin_charges_e": {"Si23": 0.19, "Sn269": 0.77, "H270": -0.06, "H273": -0.08, "mean of all atoms": 0.04}, "gap_eV": {"r²SCAN+rVV10": 0.39, "HSE06-D3(BJ)": 0.67}, "dipole_e_Å": 0.14, "other_bonds_since_the_reactants": "Si23–Sn269 and Si23–H273 formed"}, {"state": "the path's start", "is": "a minimum", "energy_eV": -0.49, "lengths_Å": {"Sn269–Si3": 4.38, "H270–Si4": 1.72, "Sn269–H270": 1.82}}, {"state": "the path's end", "is": "a minimum", "energy_eV": -2.46, "lengths_Å": {"Sn269–Si3": 2.57, "H270–Si4": 1.49, "Sn269–H270": 4.04}, "stiff_vibrations_per_cm": [1888, 1914, 1922, 2154], "bonded_neighbours_Å": {"Si3": "Si4 2.42, Si27 2.43, Si31 2.46, Sn269 2.57", "Si4": "H270 1.49, Si3 2.42, Si28 2.42, Si32 2.45", "Sn269": "H273 1.71, H272 1.71, H271 1.72, Si3 2.57", "H270": "Si4 1.49"}, "loewdin_charges_e": {"Si3": -0.03, "Si4": 0.17, "Sn269": 0.49, "H270": -0.04, "mean of all atoms": 0.04}, "gap_eV": {"r²SCAN+rVV10": 0.39, "HSE06-D3(BJ)": 0.67}, "dipole_e_Å": -0.29}]}, "structures": {"about": "Positions in Å of the reacting groups and the atoms that hold them, with the vacuum along +z. The slab is periodic in its plane, so two bonded atoms may be printed a cell apart. The minima and saddles are r²SCAN+rVV10's.", "the path's start": "Si3 8.29 14.99 15.18; Si4 10.62 14.97 14.63; Si27 7.74 13.19 13.58; Si28 11.46 12.98 13.57; Si31 7.79 17.02 13.84; Si32 11.41 17.15 13.77; Sn269 11.88 16.05 17.46; H270 11.38 14.86 16.17; H271 10.57 17.11 17.65; H272 12.13 15.00 18.77; H273 13.30 16.75 16.83", "the path's end": "Si3 8.39 15.03 14.92; Si4 10.80 14.98 14.91; Si27 7.75 13.15 13.51; Si28 11.44 13.05 13.60; Si31 7.80 17.14 13.80; Si32 11.42 17.07 13.82; Sn269 7.36 15.04 17.28; H270 11.29 15.01 16.33; H271 5.66 15.13 17.10; H272 7.74 13.61 18.14; H273 7.89 16.40 18.17"}, "notes_on_the_results": {"doubts": ["Each slab's structure was made without spin, and wasn't made again where a single point found a lower state, to keep the steps buckled. ", "One of the potential's lowest adsorbed complexes reacted as DFT relaxed it, by this step or another, so there may be a way with no barrier, or a deeper well before the saddle.", "The single point of the path's start has a force of 0.14 eV/Å, where the run that made its structure had 0.03. That run had no spin, and the single point has moments."]}, "run_times": ["relaxations with the learned potential PET-MAD and D3(BJ) (268 atoms): 100 s on 8 vCPUs (AMD EPYC).", "r²SCAN+rVV10 relaxation in our DFT code, with the learned potential PET-MAD choosing the steps, 12 runs (268 to 273 atoms): 208 to 1,772 s each on 16 vCPUs (AMD EPYC, Intel Xeon).", "a run of our DFT code that needed more memory, 23 runs (268 to 273 atoms): 148 to 863 s each on 16 vCPUs (AMD EPYC, AMD EPYC 9755, Intel Xeon, Intel Xeon 6975P-C).", "r²SCAN+rVV10 single point in our DFT code, with a search for lower electronic states, 17 runs (268 to 273 atoms): 359 to 3,416 s each on 32 vCPUs (AMD EPYC, AMD EPYC 9755, Intel Xeon).", "search for the step's paths with the learned potential PET-MAD and D3(BJ), 4 runs (273 to 299 atoms): 4,104 to 23,059 s each on 16 vCPUs (AMD EPYC).", "r²SCAN+rVV10 relaxation of a molecule in our DFT code, with the learned potential PET-MAD choosing the steps (5 atoms): 16 s on 8 vCPUs (AMD EPYC).", "r²SCAN+rVV10 single point of a molecule in our DFT code, with a search for lower electronic states (5 atoms): 17 s on 8 vCPUs (AMD EPYC).", "r²SCAN+rVV10 search for saddles and their ends in our DFT code, with the learned potential PET-MAD choosing the steps, 3 runs (273 atoms): 11,042 to 54,126 s each on 16 vCPUs (AMD EPYC, Intel Xeon).", "search for the lowest product with the learned potential PET-MAD and D3(BJ) (273 atoms): 1,431 s on 16 vCPUs (AMD EPYC).", "rev-vdW-DF2 single point of a molecule in our DFT code, with a search for lower electronic states (5 atoms): 12 s on 8 vCPUs (AMD EPYC).", "RPBE single point of a molecule in our DFT code, with a search for lower electronic states (5 atoms): 8 s on 8 vCPUs (AMD EPYC).", "HSE06-D3(BJ) single point of a molecule in our DFT code, with a search for lower electronic states (5 atoms): 15 s on 8 vCPUs (AMD EPYC).", "rev-vdW-DF2 single point in our DFT code, with a search for lower electronic states, 3 runs (268 to 273 atoms): 178 to 360 s each on 32 vCPUs (AMD EPYC, Intel Xeon).", "RPBE single point in our DFT code, with a search for lower electronic states, 3 runs (268 to 273 atoms): 358 to 1,029 s each on 16 vCPUs (AMD EPYC, Intel Xeon).", "HSE06-D3(BJ) single point in our DFT code, with a search for lower electronic states (268 atoms): 55 s on one H200.", "HSE06-D3(BJ) single point in our DFT code, with a search for lower electronic states, 2 runs (273 atoms): 61 to 82 s each on one H100.", "r²SCAN+rVV10 force constants by finite differences in our DFT code, 7 runs (268 to 273 atoms): 1,745 to 6,058 s each on 16 vCPUs (AMD EPYC, AMD EPYC 9755, Intel Xeon).", "r²SCAN+rVV10 force constants by finite differences in our DFT code (5 atoms): 55 s on 8 vCPUs (AMD EPYC).", "rev-vdW-DF2 single points on 2 structures in our DFT code, with a search for lower electronic states (273 atoms): 771 s on 32 vCPUs (AMD EPYC).", "RPBE single points on 2 structures in our DFT code, with a search for lower electronic states (273 atoms): 736 s on 16 vCPUs (AMD EPYC).", "HSE06-D3(BJ) single points on 2 structures in our DFT code, with a search for lower electronic states (273 atoms): 136 s on one H100.", "rev-vdW-DF2 single points on 3 structures in our DFT code, with a search for lower electronic states (273 atoms): 1,580 s on 32 vCPUs (AMD EPYC 9755).", "RPBE single points on 3 structures in our DFT code, with a search for lower electronic states (273 atoms): 2,961 s on 16 vCPUs (AMD EPYC 9755).", "HSE06-D3(BJ) single points on 3 structures in our DFT code, with a search for lower electronic states (273 atoms): 206 s on one H100."]}